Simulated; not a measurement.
{"property": "how strain changes a hop's barrier", "host": "monoclinic ZrO2", "formula": "ZrO2", "defect": "an interstitial Fe", "symbol": "Fe_i", "method": "Plane-wave PAW DFT, in a supercell of 144 sites with one k-point away from Γ, Gaussian smearing of 0.01 eV and no symmetry, at 0 K and without vibrations, dispersion or spin–orbit coupling. The starts are the lowest form and the highest saddle of the lowest path for long-range travel that a search with elastic bands had found in r²SCAN, without strain and with an older build. r²SCAN relaxed the atoms to 0.005 eV/Å without strain, and to 0.01 at each strain of the series. The saddle, to twice those forces, came from a minimum-mode search that tested its curvature and order once but not its ends, and was mostly followed by relaxations across that mode and our own Newton steps along it. HSE06 and PBEsol each moved the atoms again, without strain. Each method has its own lattice and elastic constants, and its cutoff's middle is 570 eV in r²SCAN, 510 eV in HSE06 and 510 eV in PBEsol. Each relaxed cell was searched for lower electronic states, with an open shell's net spin held. A strained one starts from the unstrained structure and magnetic order, so another form may come lower under strain. Dipoles come from the stress less the perfect supercell's, averaged over the defect's own symmetry. Charged formation energies have Kumagai and Oba's correction, with r²SCAN's static permittivity and its slope in the strain. Their dipoles take the band edge's own slope, in place of the program's estimated offset. A barrier is a plain difference of energies.", "known_error": "This kind missed its check against measurements. The main methods missed five measured migration volumes, all small, by 93% of their mean size on average. Only one was in a host with a gap, germanium, where r²SCAN has the right sign but over twice the size. No saddle's anisotropy was checked. A migration volume can depend on the supercell's size, mostly in oxides and Ge. In r²SCAN a larger supercell changed 13 of 77 migration volumes by over 10% and 0.5 Å³, with a median of 19% among those. Ten of them were among the 32 in oxides, and two among the five in Ge.", "definitions": "Strain and stress are positive in tension. The conventional cell's a lies along x and its b in the plane of x and y, and tensors are listed as xx, yy, zz, yz, xz and xy. The elastic dipole is minus the formation energy's slope in the strain, with the atoms' chemical potentials fixed. The relaxation volume is that energy's slope in the pressure, where 1 Å³ is 6.24 meV/GPa. It's the crystal's change of volume at a fixed number of sites. An atom's listed neighbours are only its nearest, and may leave out bonds that are over about a tenth longer. A charged defect's values depend on where its electrons go, and have the Fermi level tied to the valence band's top unless they name the conduction band. Where a strain splits either edge, dipoles and slopes take its mean. The barrier is the saddle's energy over the lowest form's, which needn't lie beside it, and leaves out the defect's formation. The migration dipole is the saddle's less the mean over the lowest form's orientations, and a positive migration volume means that pressure raises the barrier. Under biaxial strain the crystal is a film on the named plane with a free face, and under uniaxial stress a bar along the named direction with free sides, both by linear elasticity.", "notes": ["By the search, a change of spin on the way could lower the barrier.", "Another saddle on the path lay within 0.15 eV of this one, and could become the highest under strain.", "This charge needn't be the stable one at a given Fermi level.", "Without strain, one such path runs only along one line, or any equivalent one, and the search found none as low that spreads further.", "All the methods share a supercell and k-point that needn't have the host's symmetry. Where an unpaired electron has nearly equal orbitals to choose from, that can pick one or turn the dipole.", "At some strains the program doubted the state or energy of the saddle (changed_orbitals)."], "host_crystal": {"space_group": "P2_1/c", "a_b_c_Å": {"r²SCAN": [5.153, 5.225, 5.33], "HSE06": [5.15, 5.197, 5.323], "PBEsol": [5.128, 5.211, 5.296]}, "β_in_r²SCAN_degrees": 99.4, "volume_per_atom_Å3": {"r²SCAN": 11.8, "HSE06": 11.71, "PBEsol": 11.63}, "bulk_modulus_GPa": {"r²SCAN": 176, "HSE06": 203, "PBEsol": 170}, "elastic_constants_in_r²SCAN_GPa": {"C11": 320, "C12": 175, "C13": 88, "C15": 48, "C22": 399, "C23": 166, "C25": -6, "C33": 248, "C35": 9, "C44": 86, "C46": -10, "C55": 89, "C66": 130}, "band_gap_eV": {"r²SCAN": 4.15, "HSE06": 5.3, "PBEsol": 3.59}, "gap_under_pressure_meV_per_GPa": {"r²SCAN": 0.8, "HSE06": -3.6, "PBEsol": 6.0}}, "lowest_form": {"charge": 3, "net_spin_μB": 3, "structure_in_r²SCAN": {"point_group_within_0.04_Å": "-1", "in_words": "One Fe lies between the sites, with 4 O at 1.81 to 1.84 Å and 2 Zr at 2.59 Å. The host's other largest moves are Zr by 0.33 Å and Zr by 0.32 Å. The largest moments, in μB, are 2.59 on Fe, 0.10 on O and 0.10 on O.", "nearest_atoms_Å": ["Fe 0.00 0.00 0.00", "O -0.05 0.78 -1.63", "O 0.05 -0.78 1.63", "O 0.46 -1.60 -0.79", "O -0.46 1.60 0.79", "Zr -1.96 0.24 1.68", "Zr 1.96 -0.24 -1.68"]}, "Bader_charges_and_volumes_in_r²SCAN": "Fe +1.49 e and 8.2 Å³; the perfect host's O -1.34 e and 12.7 Å³; the perfect host's Zr +2.69 e and 10.0 Å³", "elastic_dipole_eV": {"r²SCAN": [4.7, 14.9, 7.9, -0.2, -2.4, -4.0], "HSE06": [6.0, 15.0, 11.9, 0.1, -3.1, -4.5], "PBEsol": [2.8, 14.1, 6.0, -0.2, -1.5, -3.9]}, "relaxation_volume_Å3": {"r²SCAN": 6.7, "HSE06": 8.3, "PBEsol": 5.1}, "relaxation_volume_with_the_Fermi_level_at_the_conduction_band_Å3": {"r²SCAN": 7.1, "HSE06": 6.6, "PBEsol": 7.9}}, "saddle": {"charge": 3, "net_spin_μB": 3, "structure_in_r²SCAN": {"point_group_within_0.04_Å": "1", "in_words": "One Fe lies between the sites, with 5 O at 1.83 to 2.04 Å. One Zr lies between the sites, with 4 O at 1.93 to 2.20 Å and 2 O at 2.51 to 2.58 Å. A site of Zr, which in the perfect crystal has 7 neighbours at a mean 2.16 Å, is empty, with 6 O at 2.03 to 2.33 Å and 1 O at 2.51 Å from its middle. The host's other largest moves are O by 0.53 Å, O by 0.35 Å, O by 0.31 Å and O by 0.31 Å. The largest moments, in μB, are 2.54 on Fe and 0.16 on O.", "nearest_atoms_Å": ["Fe -1.74 0.10 -0.12", "Zr 1.25 -0.16 -0.33", "O -2.95 -1.00 0.70", "O -0.70 1.13 -1.25", "O -1.29 1.17 1.42", "O 2.21 -1.28 0.92", "O 1.66 1.75 -0.28", "O -3.27 1.31 -0.35", "O 1.26 0.72 2.20", "O -0.40 -1.25 -0.86", "O 2.37 -1.58 -1.58", "O -0.82 -1.65 1.74", "O 1.98 0.64 -2.67"]}, "Bader_charges_and_volumes_in_r²SCAN": "Fe +1.52 e and 7.9 Å³; Zr +2.61 e and 10.9 Å³", "elastic_dipole_eV": {"r²SCAN": [8.6, 22.4, 23.7, -3.8, 4.0, 0.9], "HSE06": [9.5, 22.8, 27.5, -3.5, 3.9, 0.7], "PBEsol": [6.8, 22.0, 20.1, -4.1, 4.2, 1.3]}, "relaxation_volume_Å3": {"r²SCAN": 14.7, "HSE06": 15.0, "PBEsol": 12.3}, "relaxation_volume_with_the_Fermi_level_at_the_conduction_band_Å3": {"r²SCAN": 15.1, "HSE06": 13.3, "PBEsol": 15.1}}, "hop": {"largest_moves_between_its_ends": "Zr by (0.7, -0.2, -1.2) Å", "barrier_eV": {"r²SCAN": 3.16, "HSE06": 3.06, "PBEsol": 3.02}, "migration_dipole_eV": {"r²SCAN": [3.9, 7.5, 15.8, -3.8, 6.3, 0.9], "HSE06": [3.5, 7.9, 15.6, -3.5, 7.0, 0.7], "PBEsol": [4.0, 7.9, 14.1, -4.1, 5.7, 1.3]}, "migration_volume_Å3": {"r²SCAN": 8.0, "HSE06": 6.7, "PBEsol": 7.2}, "slopes_of_the_barrier": {"meV_per_%_of_biaxial_strain": {"(0 0 1)": {"r²SCAN": 68, "HSE06": 63, "PBEsol": 37}}, "meV_per_%_of_strain_under_uniaxial_stress": {"[1 0 0]": {"r²SCAN": 36, "HSE06": 52, "PBEsol": 35}}}, "classical_rates_with_an_assumed_prefactor_of_1e13_per_s": {"at_400_°C": {"log10_of_hops_per_s": {"r²SCAN": -10.7, "HSE06": -9.9, "PBEsol": -9.6}, "factor_at_1_GPa_of_pressure": {"r²SCAN": 0.42, "HSE06": 0.49, "PBEsol": 0.46}, "range_of_the_methods_in_decades": 1.1}}}, "agreement_of_the_methods": "Each of the defect's volumes and slopes has 3 methods. Of the 7 that aren't close to zero, they agree on every sign, and their range is a median 18% of the largest size.", "series_in_r²SCAN": {"hydrostatic_pressure": {"volume_change_%": [-1.5, 0.0, 1.5], "pressure_GPa": [2.44, 0.0, -2.84], "lowest_form": {"mean_distance_from_Fe_to_its_4_nearest_O_Å": [1.825, 1.825, 1.826]}, "saddle": {"mean_distance_from_Fe_to_its_5_nearest_O_Å": [1.917, 1.922, 1.926]}, "barrier_eV": [3.304, 3.161, 3.041]}, "biaxial_strain_on_(0 0 1)": {"strain_%": [-2.0, -1.0, 0.0, 1.0, 2.0], "stress_GPa": [-7.99, -4.03, 0.0, 3.92, 7.67], "volume_change_per_unit_strain": 0.99, "lowest_form": {"mean_distance_from_Fe_to_its_4_nearest_O_Å": [1.828, 1.827, 1.825, 1.824, 1.822]}, "saddle": {"mean_distance_from_Fe_to_its_5_nearest_O_Å": [1.925, 1.923, 1.922, 1.921, 1.919]}, "barrier_eV": [2.99, 3.085, 3.161, 3.219, 3.218]}, "uniaxial_stress_along_[1 0 0]": {"strain_%": [-1.0, 0.0, 1.0], "stress_GPa": [-2.08, 0.0, 2.22], "volume_change_per_unit_strain": 0.52, "lowest_form": {"mean_distance_from_Fe_to_its_4_nearest_O_Å": [1.829, 1.825, 1.822]}, "saddle": {"mean_distance_from_Fe_to_its_5_nearest_O_Å": [1.915, 1.922, 1.93]}, "barrier_eV": [3.131, 3.161, 3.204]}}, "run_times": ["r²SCAN relaxation and search for lower states of the perfect supercell, in the DFT code (144 atoms): 147 s on 8 vCPUs (AMD EPYC).", "r²SCAN relaxation and search for lower states, in the DFT code (145 atoms): 291 s on 8 vCPUs (Intel Xeon).", "r²SCAN relaxations and searches for lower states under strain of the perfect supercell, in the DFT code, 3 runs (144 atoms): 333 to 593 s each on 8 vCPUs (AMD EPYC).", "r²SCAN relaxations and searches for lower states under strain, in the DFT code (145 atoms): 2,827 s on 8 vCPUs (Intel Xeon).", "r²SCAN saddle search and search for lower states, in the DFT code (145 atoms): 1,961 s on 8 vCPUs (Intel Xeon).", "r²SCAN saddle searches and searches for lower states under strain, in the DFT code (145 atoms): 8,682 s on 8 vCPUs (AMD EPYC 9755).", "HSE06 relaxation and search for lower states of the perfect supercell, in the DFT code (144 atoms): 37 s on one H200.", "HSE06 relaxation and search for lower states, in the DFT code (145 atoms): 40 s on one H100.", "HSE06 saddle search and search for lower states, in the DFT code (145 atoms): 106 s on one H100.", "PBEsol relaxation and search for lower states of the perfect supercell, in the DFT code (144 atoms): 89 s on 8 vCPUs (AMD EPYC).", "PBEsol relaxation and search for lower states, in the DFT code (145 atoms): 302 s on 8 vCPUs (AMD EPYC 9755).", "PBEsol saddle search and search for lower states, in the DFT code (145 atoms): 393 s on 8 vCPUs (AMD EPYC 9755)."]}